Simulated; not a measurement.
{"formula": "Sr4Sn5Ge2", "space_group": "P2/m", "property": "relaxed structure and formation energy", "method": {"name": "r²SCAN", "program": "dft", "known_error": "On alloys and other crystals with few anions or none in our tests, it missed measured formation enthalpies by 0.05 eV per atom and volumes by 1.5% on average. Its competing phases and elements may have used any of our builds. Put on one zero, their energies agreed within 0.13 meV per atom in nine of ten, but about one magnetic run in fifty ended in another state."}, "notes": ["A learned potential took the relaxation's first steps, and DFT finished it. No distortion of lower symmetry was looked for, except any that an order of spins or orbitals brings, so the crystal may be unstable against one.", "The values with spin–orbit coupling rest on a further run, with no atom moved. All the others leave it out.", "The hull is built from a list of measured and predicted phases of these elements, in the same method. Most of those were relaxed by a learned potential and then loosely by DFT, which in a few left the potential's cell as it was.", "The states at the Fermi level are averaged over about 0.1 eV.", "A label such as Sr1 counts that element's sites, in the structure's order.", "The formation energy is relative to fcc Sr (ferromagnetic in r²SCAN, unlike the real metal; the moments lower that metal by about 8 meV per Sr atom), grey Sn and diamond Ge.", "Our list of phases has no other structure of this formula, so none was compared.", "r²SCAN puts grey tin, the reference for Sn, about 0.1 eV per atom too far below white tin, the metal (against the real difference in Mehl et al., arXiv:2010.07168). So a metal's formation energy can be about 0.1 eV too high for each Sn atom, as our fit to measured intermetallics also finds, with a wide scatter. That changes its energy above the hull only where elemental Sn is a competing phase."], "values": {"formation_energy_eV_per_atom": -0.576, "energy_above_hull_meV_per_atom": 54, "cohesive_energy_eV_per_atom": 3.42, "band_gap_eV": 0.0, "states_at_fermi_level_per_eV_per_atom": 0.43, "unenhanced_sommerfeld_coefficient_mJ_per_K2_per_mol_of_atoms": 1.02, "density_g_per_cm3": 5.4, "volume_Å3_per_atom": 30.47, "magnetic_order": "none", "formation_energy_with_spin_orbit_eV_per_atom": -0.578, "band_gap_with_spin_orbit_eV": 0.0, "states_at_fermi_level_with_spin_orbit_per_eV_per_atom": 0.43, "dimensions_of_bonding": 3, "is_polar": false, "nearest_neighbours_Å": {"Ge–Ge": 2.51, "Sn–Ge": 2.74, "Sn–Sn": 2.96, "Sr–Ge": 3.39}, "neighbours": {"Sr1": "4 Ge (2 at 3.45 and 2 at 3.49 Å) and 6 Sn (2 at 3.49, 2 at 3.51 and 2 at 3.65 Å)", "Sr2": "2 Ge at 3.39 Å and 8 Sn at 3.46 to 3.61 Å", "Sn1": "4 Sn at 3.13 Å and 4 Sr at 3.46 Å", "Sn2": "1 Ge at 2.74 Å, 2 Sn at 2.96 and 3.13 Å and 6 Sr (2 at 3.50, 2 at 3.51 and 2 at 3.65 Å)", "Sn3": "1 Ge at 2.77 Å, 2 Sn at 2.97 and 3.13 Å and 6 Sr (2 at 3.47, 2 at 3.49 and 2 at 3.61 Å)", "Ge": "1 Ge at 2.51 Å, 2 Sn at 2.74 and 2.77 Å and 6 Sr (2 at 3.39, 2 at 3.45 and 2 at 3.49 Å)"}, "lowest_mixture_of_other_formulas": [{"formula": "SrSn2", "space_group": "P6_3mc", "share_of_atoms": 0.545, "formation_energy_eV_per_atom": -0.604, "structure_is_by_analogy": true}, {"formula": "SrGe2", "space_group": "P-3m1", "share_of_atoms": 0.273, "formation_energy_eV_per_atom": -0.572, "structure_is_from": "the Materials Project"}, {"formula": "SrSn", "space_group": "Cmcm", "share_of_atoms": 0.182, "formation_energy_eV_per_atom": -0.795, "structure_is_from": "the Materials Project"}], "energy_above_that_mixture_meV_per_atom": 54}, "structure": {"cell": {"a": 7.751, "b": 4.841, "c": 8.935, "beta": 91.24}, "sites": [["Sr", "2m", 0.2554, 0, 0.6088], ["Sr", "2m", 0.2809, 0, 0.1368], ["Sn", "1b", 0, 0.5, 0], ["Sn", "2n", 0.0676, 0.5, 0.3461], ["Sn", "2n", 0.3734, 0.5, 0.8726], ["Ge", "2n", 0.4199, 0.5, 0.3765]], "relaxed_in": "r²SCAN", "before_relaxation": {"source": "a calculated one from the Alexandria database", "space_group": "P2/m", "cell": {"a": 7.737, "b": 4.836, "c": 9.106, "beta": 92.59}, "sites": [["Sr", "2m", 0.2564, 0, 0.6024], ["Sr", "2m", 0.2828, 0, 0.1371], ["Sn", "1b", 0, 0.5, 0], ["Sn", "2n", 0.0622, 0.5, 0.3425], ["Sn", "2n", 0.368, 0.5, 0.8707], ["Ge", "2n", 0.4206, 0.5, 0.3747]]}}, "notes_on_the_results": {"notes": ["No moments survive from a start with parallel spins."]}, "run_times": {"relaxation_and_ground_state": ["The learned potential PET-MAD, first guess at the structure, which DFT may not use (11 atoms): 13 s on 4 vCPUs (AMD EPYC).", "r²SCAN single point, 2 runs (11 atoms): 14 s (96 k-points, light settings) and 31 s (32 k-points, spin-polarised) on 4 vCPUs (Intel Xeon).", "r²SCAN single point, 2 runs (11 atoms): 10 s (280 k-points) and 11 s (96 k-points, spin-polarised, light settings) on 16 vCPUs (AMD EPYC).", "r²SCAN relaxation, 2 runs (11 atoms, 5 steps): 14 s (120 k-points) and 25 s (280 k-points) on 16 vCPUs (AMD EPYC).", "r²SCAN single point with band energies (11 atoms, 144 k-points, bands at 210 k-points): 14 s on 16 vCPUs (AMD EPYC).", "r²SCAN single point with density of states (11 atoms, 72 k-points, 576-point k-mesh for the density of states): 14 s on 16 vCPUs (AMD EPYC).", "r²SCAN+SOC single point with density of states (11 atoms, 72 k-points, 576-point k-mesh for the density of states): 52 s on 16 vCPUs (AMD EPYC).", "Together these used 41 vCPU-minutes."]}}